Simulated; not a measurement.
{"formula": "Na3CrH6", "space_group": "R-3", "property": "band gap", "method": {"name": "HSE06, without phonons or spin–orbit coupling", "program": "dft", "known_error": "In our tests on 44 magnetic insulators of 3d metals, HSE06 missed the measured gap, mostly an edge of absorption, by 0.7 eV on average, and was usually too wide."}, "notes": ["The least direct gap is taken within one spin.", "HSE06 can open a false gap in a magnetic chalcogenide, pnictide or intermetallic compound of V, Cr, Fe, Co or Ni that is really a metal, or make a real gap far too wide: in one of our tests three times the measured one.", "Excitations within a partly filled d shell can absorb light far below this gap.", "Coordinates of k are in the reciprocal axes of the conventional cell.", "The remaining notes are on the crystal's structure and ground state.", "r²SCAN can choose the wrong magnetic order, or give one to a crystal that really has none."], "caution": "The crystal's structure or ground state is in some doubt; see the notes after the results.", "structure": {"cell": {"a": 5.437, "c": 13.126}, "sites": [["Na", "3a", 0, 0, 0], ["Na", "6c", 0, 0, 0.2545], ["Cr", "3b", 0, 0, 0.5], ["H", "18f", 0.0473, 0.4485, 0.242]], "relaxed_in": "r²SCAN", "starting_structure": "a calculated one, made by putting other elements into a structure from the Materials Project or the Crystallography Open Database and relaxing it with the learned potential PET-OMat"}, "values": {"band_gap_eV": 4.7, "gap_type": "indirect", "valence_top_at": "zone-boundary point k = (0.5, 0, 0.5)", "conduction_bottom_at": "zone-boundary point k = (0, 0.5, 1)", "least_direct_gap_eV": 4.9, "least_direct_gap_at": "zone-boundary point k = (0, 0.5, 1)"}, "ground_state": {"method": "r²SCAN", "program": "dft", "energy_above_hull_meV_per_atom": 0, "band_gap_eV": 3.1, "magnetic_order": "ferromagnetic", "kind_of_order_is_decided_in_this_method": false}, "notes_on_the_results": {"notes": ["Both edges belong to the minority spin.", "The remaining notes are on the crystal's structure and ground state.", "The magnetic order is undecided, since the lowest states are too close to rank with confidence.", "The gap depends on the order: in r²SCAN and on the same k-points, another state, with opposed spins and no net moment, has a gap that is 0.20 eV wider."]}, "run_times": {"this_property": ["HSE06 single point with band energies (10 atoms, 4×4×4 k-mesh, bands at 1 k-point, spin-polarised): 10 s on 16 vCPUs (AMD EPYC)."]}}